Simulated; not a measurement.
{"formula": "C10H22O4SeSn2", "space_group": "P-1", "property": "orbital make-up of the electronic states", "method": {"name": "r²SCAN+rVV10, with Löwdin's projections of the states", "program": "our DFT code", "known_error": "In our tests on 61 crystals, our DFT code and VASP agreed within 0.05 eV on a centre and 1 point on a share nine times in ten, but another choice of orbitals often changes a share by 10 to 60% of itself, and typically moves a centre by 0.1 eV, or by 0.3 for an early metal's d and 0.7 for a metal's p."}, "notes": ["Our DFT code projects the states on free atoms' orbitals, made orthogonal by Löwdin's method, and our own script averages over energy, so counts and shares are approximate.", "A shell's centre is the mean energy of the middle 80% of its filled states, over all its element's atoms, and its marks are the means around their 10% and 90% points. Its count includes its share of the bonds, so a formally empty shell has one too.", "Energies are from the valence-band top, and states are counted down to −12 eV, or −17 for Sn 5s. A shell may have gaps between its marks, so its centre is a mean and needn't be a level. Weight in a distant band can pull a mark far out, and the centre too.", "The shares of the highest filled and the lowest empty state are means over any states that are degenerate with them. Those within 0.3 eV can differ, since a flatter band nearby can outweigh that state.", "The rest of the states lies in shells that aren't named, such as most elements' outer s, or in no orbital, as between the atoms.", "These states are calculated without spin–orbit coupling, which would split Se 4p and Sn 5p.", "The remaining notes are on the crystal's structure and ground state.", "The gap in r²SCAN+rVV10 is typically 20 to 30% too narrow, by our tests."], "caution": "Some of these results are doubtful; see the notes after them.", "structure": {"cell": {"a": 8.093, "b": 9.909, "c": 10.769, "alpha": 99.57, "beta": 100.98, "gamma": 110.69}, "sites": [["Sn", "2i", 0.1286, 0.4675, 0.2924], ["Sn", "2i", 0.3024, 0.097, 0.7596], ["H", "2i", 0.0788, 0.6023, 0.953], ["H", "2i", 0.0575, 1.0026, 0.2535], ["H", "2i", 0.0493, 0.7074, 0.2742], ["H", "2i", 0.0639, 0.9864, 0.8974], ["H", "2i", 0.0254, 0.7562, 0.9291], ["H", "2i", 0.0626, 0.1612, 0.8769], ["H", "2i", 0.1276, 0.2467, 0.405], ["H", "2i", 0.1385, 0.3998, 0.0381], ["H", "2i", 0.1392, -0.0146, 0.4981], ["H", "2i", 0.1221, 0.7133, 0.441], ["H", "2i", 0.1697, 0.4081, 0.5288], ["H", "2i", 0.2881, 0.7698, 0.3518], ["H", "2i", 0.3505, 0.3931, 0.4637], ["H", "2i", 0.3713, 1.0088, 0.5314], ["H", "2i", 0.3495, 0.7272, 0.1054], ["H", "2i", 0.362, 0.592, 0.8801], ["H", "2i", 0.3158, 0.1672, 0.5297], ["H", "2i", 0.3612, 0.9088, 0.1648], ["H", "2i", 0.4241, 0.666, 0.5885], ["H", "2i", 0.4215, 0.391, 0.0321], ["H", "2i", 0.436, 0.8689, 0.0237], ["H", "2i", 0.4992, 0.8643, 0.6418], ["C", "2i", 0.0305, 0.3646, 0.0874], ["C", "2i", 0.0643, 0.0561, 0.8292], ["C", "2i", 0.151, 0.6921, 0.3466], ["C", "2i", 0.204, 0.3668, 0.4412], ["C", "2i", 0.262, 0.7365, 0.6999], ["C", "2i", 0.2784, 0.0604, 0.5545], ["C", "2i", 0.4291, 0.8455, 0.1184], ["C", "2i", 0.4407, 0.7586, 0.667], ["C", "2i", 0.4657, 0.4438, 0.7869], ["C", "2i", 0.4941, 0.5939, 0.87], ["O", "2i", 0.1567, 0.6016, 0.6853], ["O", "2i", 0.2234, 0.8447, 0.7412], ["O", "2i", 0.3328, 0.3359, 0.8], ["O", "2i", 0.432, 0.5724, 0.2826], ["Se", "2i", 0.3726, 0.2261, 0.1783]], "relaxed_in": "r²SCAN+rVV10", "starting_structure": "a measured one from the Crystallography Open Database"}, "values": {"filled_shells": {"Sn 5s": {"electrons_per_atom": 1.0, "centre_eV": -6.65, "lower_mark_eV": -12.5, "upper_mark_eV": -4.0}, "Sn 5p": {"electrons_per_atom": 1.5, "centre_eV": -3.22, "lower_mark_eV": -10.3, "upper_mark_eV": -1.2}, "H 1s": {"electrons_per_atom": 0.7, "centre_eV": -5.17, "lower_mark_eV": -10.8, "upper_mark_eV": -3.3}, "C 2p": {"electrons_per_atom": 3.1, "centre_eV": -4.3, "lower_mark_eV": -7.0, "upper_mark_eV": -1.4}, "O 2p": {"electrons_per_atom": 4.7, "centre_eV": -3.8, "lower_mark_eV": -8.0, "upper_mark_eV": -1.3}, "Se 4p": {"electrons_per_atom": 3.9, "centre_eV": -1.78, "lower_mark_eV": -5.5, "upper_mark_eV": 0.0}}, "shares_within_0.3_eV_of_the_valence_band_top_percent": {"Se 4p": 81, "C 2p": 6, "O 2p": 5, "H 1s": 4, "the rest": 3}, "shares_within_0.3_eV_of_the_conduction_band_bottom_percent": {"C 2p": 38, "Se 4p": 24, "O 2p": 21, "H 1s": 3, "Sn 5p": 2, "the rest": 12}, "shares_of_the_highest_filled_state_percent": {"Se 4p": 79, "C 2p": 7, "O 2p": 5, "H 1s": 4, "the rest": 3}, "shares_of_the_lowest_empty_state_percent": {"C 2p": 37, "Se 4p": 24, "O 2p": 20, "H 1s": 3, "Sn 5p": 2, "Sn 5s": 1, "the rest": 12}}, "ground_state": {"method": "r²SCAN+rVV10", "program": "our DFT code", "energy_above_hull_meV_per_atom": 173, "magnetic_order": "none"}, "notes_on_the_results": {"notes": ["What a shell has below the lowest energy that is counted, as in the 2s bands of N, O and F, is left out, so its count can be short. That limit may run through a band here, so the marks and centres of Sn 5p and H 1s may depend on it.", "The remaining notes are on the crystal's structure and ground state.", "Its volume ends 10% smaller and its cell's c ends 6% shorter than in the measured structure from which it began. The calculation leaves out thermal and zero-point expansion."]}, "run_times": {"this_property": ["Our DFT code, r²SCAN+rVV10 single point with density of states (78 atoms, 36 k-points, 336-point k-mesh for the density of states): 5.8 min on 16 vCPUs (AMD EPYC)."]}}